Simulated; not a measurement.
{"formula": "C14H14Cu2I2N4", "space_group": "C2/c", "property": "relaxed structure and formation energy", "method": {"name": "r²SCAN+rVV10", "program": "dft", "known_error": "On molecular and organic crystals with hydrogen in our tests, none with a Hubbard U, it put 14 formation energies 0.1 eV per atom below their measured enthalpies, and made volumes 5% too small, on average. Its competing phases and elements may have used any of our builds. Put on one zero, their energies agreed within 0.13 meV per atom in nine of ten, but about one magnetic run in fifty ended in another state."}, "notes": ["The values with spin–orbit coupling rest on a further run, with no atom moved. All the others leave it out.", "The hull is built from a list of measured and predicted phases of these elements, in the same method. Most of those were relaxed by a learned potential and then loosely by DFT, which in a few left the potential's cell as it was.", "In our tests the cohesive energies of 22 transition metals missed by 0.4 eV per atom on average, and a compound carries its elements' errors in proportion.", "The formation energy leaves out zero-point energy, which matters with so much hydrogen.", "An organic compound can lie far above the hull and still keep, since its bonds change only over high barriers.", "The groups are judged by their atoms' distances, and leave out bonds to metals.", "A label such as Cu1 counts that element's sites, in the structure's order.", "The formation energy is relative to fcc Cu, graphite, N₂ molecules, H₂ molecules and solid I₂.", "Our list of phases has no other structure of this formula, so none was compared.", "r²SCAN binds monovalent Cu in halides too weakly against divalent Cu and the metal, by 0.3 to 0.5 eV for each Cu atom in our tests against measurement. So it makes the real CuCl, CuBr and CuI unstable, and halides with less Cu too stable.", "r²SCAN+rVV10 puts Cu's and Ag's filled d levels too high, so such a compound's gap is typically 0.6 to 1.1 eV too narrow, and can close."], "structure": {"cell": {"a": 9.278, "b": 13.716, "c": 13.859, "beta": 105.63}, "sites": [["Cu", "4e", 0, 0.0122, 0.25], ["Cu", "4e", 0, 0.201, 0.25], ["C", "8f", 0.0027, 0.2371, 0.9945], ["C", "8f", 0.0049, 0.319, 0.4404], ["C", "8f", 0.0507, 0.3992, 0.303], ["C", "8f", 0.071, 0.0785, 0.5725], ["C", "8f", 0.077, 0.151, 0.5044], ["C", "8f", 0.0859, 0.2451, 0.9246], ["C", "8f", 0.0923, 0.1668, 0.8633], ["N", "8f", 0.0138, 0.0842, 0.8629], ["N", "8f", 0.0301, 0.3099, 0.3544], ["H", "8f", -0.0109, 0.3916, 0.4692], ["H", "8f", 0.0299, 0.4648, 0.3425], ["H", "8f", 0.1363, 0.0123, 0.577], ["H", "8f", 0.1451, 0.1417, 0.4526], ["H", "8f", 0.1465, 0.3112, 0.9179], ["H", "8f", 0.1672, 0.4008, 0.2996], ["H", "8f", 0.1596, 0.1707, 0.8104], ["I", "8f", 0.2501, 0.1095, 0.2687]], "relaxed_in": "r²SCAN+rVV10", "before_relaxation": {"source": "a measured one from the Crystallography Open Database", "space_group": "C2/c", "cell": {"a": 9.789, "b": 13.647, "c": 13.969, "beta": 106.05}, "sites": [["Cu", "4e", 0, 0.0067, 0.25], ["Cu", "4e", 0, 0.2036, 0.25], ["C", "8f", 0.0023, 0.2473, 0.9951], ["C", "8f", 0.0086, 0.3299, 0.4401], ["C", "8f", 0.0485, 0.4085, 0.3017], ["C", "8f", 0.0655, 0.0877, 0.5724], ["C", "8f", 0.0719, 0.1616, 0.5052], ["C", "8f", 0.0825, 0.2551, 0.9276], ["C", "8f", 0.0881, 0.1774, 0.8671], ["N", "8f", 0.0144, 0.0946, 0.8642], ["N", "8f", 0.0276, 0.3199, 0.3549], ["H", "8f", 0.001, 0.3931, 0.4632], ["H", "8f", 0.0298, 0.4659, 0.3373], ["H", "8f", 0.119, 0.0312, 0.5732], ["H", "8f", 0.1263, 0.1531, 0.4607], ["H", "8f", 0.1318, 0.3125, 0.9235], ["H", "8f", 0.1464, 0.4117, 0.2992], ["H", "8f", 0.1471, 0.1825, 0.8254], ["I", "8f", 0.2354, 0.1087, 0.2704]]}}, "values": {"formation_energy_eV_per_atom": -0.016, "energy_above_hull_meV_per_atom": 231, "cohesive_energy_eV_per_atom": 4.77, "band_gap_eV": 1.07, "gap_is_direct": true, "least_direct_gap_eV": 1.07, "density_g_per_cm3": 2.42, "volume_Å3_per_atom": 11.8, "magnetic_order": "none", "formation_energy_with_spin_orbit_eV_per_atom": -0.015, "band_gap_with_spin_orbit_eV": 1.05, "least_direct_gap_with_spin_orbit_eV": 1.05, "covalent_groups_of_non_metals_per_formula_unit": {"C14H14N4": 1}, "dimensions_of_bonding": 1, "is_polar": false, "nearest_neighbours_Å": {"C–H": 1.08, "C–N": 1.28, "C–C": 1.38, "Cu–N": 2.03, "Cu–I": 2.59}, "neighbours": {"Cu1 and Cu2": "2 N at 2.03 to 2.05 Å (86 to 98° apart), 1 Cu at 2.59 Å and 2 I at 2.59 to 2.63 Å [CuN₂I₂, with angles of 86 to 122°]", "C1": "3 C (2 at 1.40 and 1 at 1.46 Å)", "C2, C4 and C7": "1 H at 1.08 to 1.10 Å, 1 N at 1.28 to 1.35 Å and 1 C at 1.38 to 1.46 Å (N–C–C 123 to 124°)", "C3": "2 H at 1.09 and 1.10 Å (108° apart), 1 N at 1.46 Å and 1 C at 1.52 Å (N–C–C 110°)", "C5 and C6": "1 H at 1.08 Å and 2 C at 1.38 to 1.40 Å (C–C–C 119°)", "N1": "2 C at 1.34 and 1.35 Å (117° apart) and 1 Cu at 2.03 Å", "N2": "2 C at 1.28 and 1.46 Å (117° apart) and 1 Cu at 2.05 Å", "H1, H2, H3, H4, H5, H6 and H7": "1 C at 1.08 to 1.10 Å", "I": "2 Cu at 2.59 and 2.63 Å (60° apart)"}, "shortest_distances_of_other_pairs_Å": {"Cu–C": 2.82}, "lowest_mixture_of_other_formulas": [{"formula": "C", "share_of_atoms": 0.389}, {"formula": "NH4I", "space_group": "P4/nmm", "share_of_atoms": 0.333, "formation_energy_eV_per_atom": -0.499, "structure_is_from": "the Materials Project"}, {"formula": "NH3", "space_group": "P2_13", "share_of_atoms": 0.222, "formation_energy_eV_per_atom": -0.365, "structure_is_from": "the Materials Project"}, {"formula": "Cu", "share_of_atoms": 0.056}], "energy_above_that_mixture_meV_per_atom": 231}, "measured": ["Measured at 298 K: a = 9.789 Å, b = 13.647 Å, c = 13.969 Å and β = 106.05° (Inorganica Chimica Acta 404, 131, 2013; COD 1517751). The relaxed volume is 5.3% smaller. In the measured cell, the relaxed fractional coordinates put every atom but H within 0.17 Å of its measured place, and every H within 0.32 Å. A measured place of H is often rough, above all where it was found with X-rays, which hardly see H and put it too near the atom that it is bonded to."], "notes_on_the_results": {"notes": ["DFT reaches this structure both by itself and after a learned potential has taken the relaxation's first steps. No distortion of lower symmetry was looked for, except any that an order of spins or orbitals brings, so the crystal may be unstable against one.", "Its volume ends 5% smaller than in the measured structure from which it began. The calculation leaves out thermal and zero-point expansion.", "Through its 2 N and 2 I, each Cu shares an edge with 1 Cu. That count leaves out C.", "The strongest bonds, judged by their lengths, form chains, and the shortest contact between those is H–H at 2.45 Å. Between atoms other than H it is C–C at 3.20 Å.", "No moments survive from a start with parallel spins.", "The band gap is direct, at a point near k = (0.47, 0, −0.47). The valence bands are as high at the zone-boundary point k = (0, 1, 0), to within 0.01 eV. The conduction bands are as low at a point near k = (0.29, 0, −0.5), to within 0.01 eV. Here k is in the reciprocal axes of the conventional cell."]}, "run_times": {"relaxation_and_ground_state": ["The learned potential PET-MAD, first guess at the structure, which DFT may not use (72 atoms): 34 s on 4 vCPUs (AMD EPYC).", "r²SCAN+rVV10 single point, 3 runs (72 atoms): from 10 s (8 k-points) to 34 s (12 k-points, spin-polarised) on 16 vCPUs (Intel Xeon), summing to 61 s.", "r²SCAN+rVV10 relaxation, 5 runs (72 atoms): from 13 s (12 k-points, 2 steps) to 1.7 min (12 k-points, 17 steps) on 16 vCPUs (Intel Xeon), summing to 3.4 min.", "r²SCAN+rVV10 single point with band energies, 2 runs (72 atoms, 12 k-points): 31 s (bands at 58 k-points) and 43 s (bands at 33 k-points) on 16 vCPUs (Intel Xeon).", "r²SCAN+rVV10+SOC single point with band energies (72 atoms, 8 k-points, bands at 13 k-points): 43 s on 16 vCPUs (Intel Xeon).", "Together these used 1.7 vCPU-hours."]}}